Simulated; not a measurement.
{"formula": "C11H6AgNO4", "space_group": "P-1", "property": "Bader charges", "method": {"name": "r²SCAN+rVV10, with Bader's analysis of the density", "program": "our DFT code", "known_error": "In our tests on over 100 crystals, our DFT code's and VASP's mean charges of an element differed by 0.01 e in the median, and by about 0.3 e at most, in perchlorates, where our DFT code's match a calculation with all the electrons."}, "notes": ["Sites are numbered by element in the order of the structure's list, and are given only where an element's atoms differ by 0.05 e or more.", "A Bader charge is not an oxidation state: in a salt it's usually smaller, and in an alloy it also counts how the atoms share the space.", "Our own script averages the atoms' charges, and gives any maximum of the density on a bond between two like atoms of a non-metal or metalloid to those atoms.", "The remaining notes are on the crystal's structure and ground state.", "r²SCAN+rVV10 puts Cu's and Ag's filled d levels too high, so such a compound's gap is typically 0.6 to 1.1 eV too narrow, and can close."], "structure": {"cell": {"a": 6.392, "b": 8.784, "c": 9.146, "alpha": 78.32, "beta": 73.16, "gamma": 67.46}, "sites": [["Ag", "2i", 0.1298, 0.3946, 0.2893], ["C", "2i", 0.0167, 0.7416, 0.3906], ["C", "2i", 0.1315, 0.7547, 0.2212], ["C", "2i", 0.1981, 0.0185, 0.2342], ["C", "2i", 0.2007, 0.8919, 0.1474], ["C", "2i", 0.2386, 0.6419, 0.9905], ["C", "2i", 0.2649, 0.5116, 0.9111], ["C", "2i", 0.2813, 0.9041, 0.9902], ["C", "2i", 0.3029, 0.7791, 0.907], ["C", "2i", 0.3474, 0.5192, 0.7542], ["C", "2i", 0.3889, 0.7832, 0.7456], ["C", "2i", 0.4095, 0.6556, 0.6706], ["O", "2i", 0.1208, 0.6205, 0.4726], ["O", "2i", 0.1789, 0.1488, 0.5671], ["O", "2i", 0.1869, 0.1588, 0.173], ["O", "2i", 0.2205, 0.9625, 0.3747], ["N", "2i", 0.1522, 0.6343, 0.1458], ["H", "2i", 0.206, 0.0511, 0.4387], ["H", "2i", 0.2194, 0.4061, 0.976], ["H", "2i", 0.3301, 1.0102, 0.9312], ["H", "2i", 0.3698, 0.4179, 0.6937], ["H", "2i", 0.4282, 0.8911, 0.6821], ["H", "2i", 0.4705, 0.6604, 0.5471]], "relaxed_in": "r²SCAN+rVV10", "starting_structure": "a measured one from the Crystallography Open Database"}, "values": {"mean_charges_e": {"Ag": 0.67, "C": 0.41, "O": -1.24, "N": -1.29, "H": 0.19}, "charges_of_unlike_sites_e": {"C1": 1.8, "C2": 0.61, "C3": 1.69, "C4": -0.01, "C5": 0.49, "C6": -0.03, "C7": -0.01, "C8": 0.01, "C9": -0.03, "C10": -0.05, "C11": -0.01, "H1": 0.66, "H2": 0.08, "H3": 0.09, "H4": 0.07, "H5": 0.11, "H6": 0.1}, "mean_basin_volumes_Å3": {"Ag": 19.1, "C": 8.5, "O": 16.0, "N": 13.2, "H": 5.4}}, "ground_state": {"method": "r²SCAN+rVV10", "program": "our DFT code", "energy_above_hull_meV_per_atom": 232, "magnetic_order": "none"}, "run_times": {"this_property": ["Our DFT code, r²SCAN+rVV10 single point with Bader charges (46 atoms, 96 k-points): 44 s on 16 vCPUs (AMD EPYC)."]}}